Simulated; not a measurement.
{"formula": "Ba4Y2Cu6NiO15", "space_group": "Cm", "property": "magnetic moments under pressure", "method": {"name": "r²SCAN+U (U = 2.4 eV on Ni), from cells of slightly less and more volume with the shape and atoms relaxed, at 0 K", "program": "dft", "known_error": "In our tests of r²SCAN on three strongly magnetic metals, the net moment's fall with pressure was within 12% of the measured one in two of them, but three times too small in YFe₂, and in 29 crystals whose d ln m/d ln V was 1 or more, another meta-GGA found no magnetic order in half, and typically differed by a factor of two in the rest."}, "notes": ["The remaining notes are on the crystal's structure and ground state.", "r²SCAN binds monovalent Cu in oxides too weakly against divalent Cu and the metal, by about 0.1 eV for each Cu atom in our test against measurement. So it makes Cu₂O unstable against CuO and Cu, though the real one is stable.", "r²SCAN+U can choose the wrong magnetic order, or give one to a crystal that really has none.", "With a U, an order of the d orbitals can distort a crystal far more than it really does."], "caution": "Some of these results are doubtful; see the notes after them.", "structure": {"cell": {"a": 7.7, "b": 7.732, "c": 25.14, "beta": 94.39}, "sites": [["Ba", "4b", 0, 0.25, 0], ["Ba", "4b", 0.0422, 0.25, 0.1685], ["Ba", "4b", 0.1155, 0.2499, 0.4619], ["Ba", "4b", 0.4266, 0.2501, 0.7062], ["Y", "4b", 0.0789, 0.25, 0.3153], ["Y", "4b", 0.4633, 0.25, 0.8531], ["Cu", "2a", 0.1566, 0, 0.6259], ["Cu", "2a", 0.2299, 0, 0.9196], ["Cu", "2a", 0.2711, 0, 0.0844], ["Cu", "2a", 0.312, 0, 0.2477], ["Cu", "2a", 0.3458, 0, 0.3827], ["Cu", "2a", 0.3867, 0, 0.545], ["Cu", "2a", 0.6567, 0, 0.6268], ["Cu", "2a", 0.7303, 0, 0.9211], ["Cu", "2a", 0.771, 0, 0.0841], ["Cu", "2a", 0.8124, 0, 0.2492], ["Cu", "2a", 0.8454, 0, 0.3813], ["Cu", "2a", 0.886, 0, 0.5452], ["Ni", "2a", 0.1947, 0, 0.7787], ["Ni", "2a", 0.6959, 0, 0.7834], ["O", "2a", 0.064, 0, 0.2585], ["O", "2a", 0.0924, 0, 0.3719], ["O", "2a", 0.1376, 0, 0.5506], ["O", "2a", 0.1753, 0, 0.7005], ["O", "2a", 0.2527, 0, 0.0108], ["O", "2a", 0.2895, 0, 0.1584], ["O", "2a", 0.3683, 0, 0.4722], ["O", "2a", 0.4054, 0, 0.6196], ["O", "2a", 0.4532, 0, 0.7971], ["O", "2a", 0.4767, 0, 0.91], ["O", "2a", 0.5654, 0, 0.2585], ["O", "2a", 0.5937, 0, 0.3718], ["O", "2a", 0.6379, 0, 0.5511], ["O", "2a", 0.6754, 0, 0.7019], ["O", "2a", 0.7524, 0, 0.0101], ["O", "2a", 0.7895, 0, 0.1577], ["O", "2a", 0.8677, 0, 0.4727], ["O", "2a", 0.9047, 0, 0.6197], ["O", "2a", 0.9454, 0, 0.7971], ["O", "2a", 0.9783, 0, 0.91], ["O", "4b", 0.1988, 0.2546, 0.7957], ["O", "4b", 0.2272, 0.249, 0.9088], ["O", "4b", 0.2714, 0.25, 0.0843], ["O", "4b", 0.315, 0.2507, 0.2598], ["O", "4b", 0.3434, 0.2509, 0.3734]], "relaxed_in": "r²SCAN+U (U = 2.4 eV on Ni)", "starting_structure": "a calculated one from the Materials Project"}, "values": {"log_moment_slope_with_log_volume": 0.47, "hydrostatic_bulk_modulus_GPa": 121}, "ground_state": {"method": "r²SCAN+U", "program": "dft", "energy_above_hull_meV_per_atom": 17, "magnetic_order": "ferrimagnetic", "kind_of_order_is_decided_in_this_method": false}, "notes_on_the_results": {"notes": ["Those differ slightly, which adds to the error of any difference between the runs, and can by itself fail a check.", "With 2% less and more volume (steps of 0.02 in ln V), and the shape and atoms relaxed, in the same magnetic order, the pressure changes by +2.57 and −2.28 GPa, which is a bulk modulus of 121 GPa. Each 1% of volume changes a by 0.18%, b by 0.31% and c by 0.50%, and the angles too.", "The integral of the spin density's size, which is 0.15 μB per atom, changes by −1.11% when squeezed and by +0.78% when stretched, so d ln m/d ln V is 0.47. The net moment changes by +0.015 and −0.027 μB per formula unit.", "The remaining notes are on the crystal's structure and ground state.", "The crystal's relaxation began in space group Amm2 with 28 atoms in the primitive cell, and didn't keep that symmetry.", "The magnetic order is undecided, since the runs disagree on how the lowest states rank.", "Against the structure on which the magnetic orders were first compared, the lowest one's relaxation shifts atoms by up to 0.07 Å.", "The crystal comes out as a metal with its U, which suits insulators: a U favours moments, and an order of charges or orbitals that would open a gap can be missed."]}, "run_times": {"this_property": ["r²SCAN+U relaxation in a fixed cell, 6 runs (56 atoms, 128 k-points, spin-polarised): from 62 min (4 steps) to 4.3 h (14 steps) on 16 vCPUs, summing to 19 h.", "r²SCAN+U relaxation in a fixed cell (56 atoms, 128 k-points, spin-polarised, 6 steps): 13 min on 16 vCPUs (AMD EPYC).", "Together these used 307 vCPU-hours."]}}